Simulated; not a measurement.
{"formula": "Hf3Ni2Pd2P4", "space_group": "Pm", "property": "electric field gradients and quadrupole couplings", "method": {"name": "r²SCAN", "program": "our DFT code", "known_error": "In our tests on 74 crystals, 83 quadrupole couplings of various elements lay typically 10% from the measured ones, and within 25% four times in five, though small ones can be far off."}, "notes": ["The gradients are for atoms at rest. Vzz is the tensor's principal value of largest size. A coupling is the size of eQVzz/h, for the isotope's tabulated quadrupole moment Q (Stone, IAEA, INDC(NDS)-0833, 2021). A site's number counts its element's sites in the structure's order.", "Spin–orbit coupling is left out, which can move the gradients at and beside Hf. In our tests it moved some heavy elements' by next to nothing, and Bi's in Bi₂Se₃ by over half."], "caution": "Some of these results are doubtful; see the notes after them.", "structure": {"cell": {"a": 6.396, "b": 3.731, "c": 7.146, "beta": 91.21}, "sites": [["Hf", "1a", 0, 0, 0], ["Hf", "1a", 0.4935, 0, 0.8499], ["Hf", "1b", 0.5526, 0.5, 0.4721], ["Ni", "1a", 0.3915, 0, 0.2189], ["Ni", "1b", 0.6514, 0.5, 0.1053], ["Pd", "1a", 0.8809, 0, 0.5921], ["Pd", "1b", 0.1783, 0.5, 0.7225], ["P", "1a", 0.274, 0, 0.5192], ["P", "1a", 0.7602, 0, 0.2723], ["P", "1b", 0.2865, 0.5, 0.0628], ["P", "1b", 0.7787, 0.5, 0.8045]], "relaxed_in": "r²SCAN", "starting_structure": "a calculated one from the Open Quantum Materials Database"}, "values": {"sites": {"Hf1": {"Vzz_1e21_V_per_m2": -10.2, "asymmetry": 0.27, "Vzz_axis": "at 16° to its shortest bond (to P)", "isotope": "177Hf", "quadrupole_coupling_size_MHz": 830, "highest_NQR_line_MHz": 177}, "Hf2": {"Vzz_1e21_V_per_m2": -6.62, "asymmetry": 0.47, "Vzz_axis": "at 88° to its shortest bond (to P)", "isotope": "177Hf", "quadrupole_coupling_size_MHz": 539, "highest_NQR_line_MHz": 113}, "Hf3": {"Vzz_1e21_V_per_m2": 13.9, "asymmetry": 0.48, "Vzz_axis": "at 56° to its shortest bond (to P)", "isotope": "177Hf", "quadrupole_coupling_size_MHz": 1132, "highest_NQR_line_MHz": 237}, "Ni1": {"Vzz_1e21_V_per_m2": -1.98, "asymmetry": 0.21, "isotope": "61Ni", "quadrupole_coupling_size_MHz": 7.74, "highest_NQR_line_MHz": 3.9}, "Ni2": {"Vzz_1e21_V_per_m2": 3.57, "asymmetry": 0.04, "isotope": "61Ni", "quadrupole_coupling_size_MHz": 14.0, "highest_NQR_line_MHz": 7.0}, "Pd1": {"Vzz_1e21_V_per_m2": null}, "Pd2": {"Vzz_1e21_V_per_m2": null}, "P1": {"Vzz_1e21_V_per_m2": -1.18, "asymmetry": 0.14}, "P2": {"Vzz_1e21_V_per_m2": -5.8, "asymmetry": 0.74}, "P3": {"Vzz_1e21_V_per_m2": 4.67, "asymmetry": 0.21}, "P4": {"Vzz_1e21_V_per_m2": 3.2, "asymmetry": 0.02}}}, "ground_state": {"method": "r²SCAN", "program": "our DFT code", "energy_above_hull_meV_per_atom": 34, "magnetic_order": "none"}, "notes_on_the_results": {"notes": ["In 10²¹ V/m², Vzz comes out as −4.43 (asymmetry 0.54) at Pd1 and +2.46 (asymmetry 0.46) at Pd2. That isn't given as a value, since it's what is left of large parts that cancel, on which our codes have disagreed.", "The gradient at Ni1 and Ni2 is less sure than the known error says. In our repeats of gradients over 0.3 × 10²¹ V/m² that passed our other checks, our DFT code's and VASP's sizes differed by over a quarter at 17 of 48 sites of Ni and 12 of 44 of Ir, against 4% of all others.", "At Ni1, Ni2, P1, P2, P3 and P4, a coarser mesh of k-points may change the gradient by up to a quarter, or by 0.04 × 10²¹ V/m² where it is small."]}, "run_times": {"this_property": ["Our DFT code, r²SCAN single point with electric field gradients, 2 runs (11 atoms): 28 s (512 k-points) and 52 s (1,080 k-points) on 16 vCPUs (AMD EPYC)."]}}